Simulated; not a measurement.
{"formula": "Y2Ru2CP2", "space_group": "C2/m", "property": "relaxed structure and formation energy", "method": {"name": "r²SCAN", "program": "dft", "known_error": "On compounds other than oxides and halides in our tests, it missed measured formation enthalpies by 0.06 eV per atom and volumes by 1.6% on average. Its competing phases and elements may have used any of our builds. Put on one zero, their energies agreed within 0.13 meV per atom in nine of ten, but about one magnetic run in fifty ended in another state."}, "notes": ["A learned potential took the relaxation's first steps, and DFT finished it. No distortion of lower symmetry was looked for, except any that an order of spins or orbitals brings, so the crystal may be unstable against one.", "The hull is built from a list of measured and predicted phases of these elements, in the same method. Most of those were relaxed by a learned potential and then loosely by DFT, which in a few left the potential's cell as it was.", "In our tests the cohesive energies of 22 transition metals missed by 0.4 eV per atom on average, and a compound carries its elements' errors in proportion.", "The states at the Fermi level are averaged over about 0.1 eV.", "Our list of phases has no other structure of this formula, so none was compared."], "structure": {"cell": {"a": 10.949, "b": 3.905, "c": 6.654, "beta": 125.9}, "sites": [["Y", "4i", 0.434, 0, 0.6899], ["Ru", "4i", 0.1969, 0, 0.0858], ["C", "2a", 0, 0, 0], ["P", "4i", 0.1758, 0, 0.7068]], "relaxed_in": "r²SCAN", "before_relaxation": {"source": "a calculated one from the Alexandria database", "space_group": "C2/m", "cell": {"a": 10.979, "b": 3.937, "c": 6.685, "beta": 126.34}, "sites": [["Y", "4i", 0.4346, 0, 0.6918], ["Ru", "4i", 0.1984, 0, 0.0871], ["C", "2a", 0, 0, 0], ["P", "4i", 0.173, 0, 0.7033]]}}, "values": {"formation_energy_eV_per_atom": -0.998, "energy_above_hull_meV_per_atom": 97, "cohesive_energy_eV_per_atom": 6.03, "band_gap_eV": 0.0, "states_at_fermi_level_per_eV_per_atom": 0.55, "unenhanced_sommerfeld_coefficient_mJ_per_K2_per_mol_of_atoms": 1.29, "density_g_per_cm3": 6.54, "volume_Å3_per_atom": 16.46, "magnetic_order": "none", "dimensions_of_bonding": 3, "is_polar": false, "nearest_neighbours_Å": {"Ru–C": 1.88, "Ru–P": 2.32, "Y–C": 2.62}, "neighbours": {"Y": "2 C at 2.62 Å (97° apart), 5 P (1 at 2.89, 2 at 2.92 and 2 at 3.24 Å), 6 Ru (2 at 3.19, 3 at 3.26 and 1 at 3.39 Å) and 2 Y at 3.48 and 3.57 Å [1 more P at 3.78 Å]", "Ru": "1 C at 1.88 Å, 3 P (2 at 2.32 and 1 at 2.39 Å), 2 Ru at 2.83 Å and 6 Y (2 at 3.19, 3 at 3.26 and 1 at 3.39 Å) [RuCP₃ tetrahedron, angles 106 to 114°]", "C": "2 Ru at 1.88 Å (180° apart) and 4 Y at 2.62 Å", "P": "3 Ru (2 at 2.32 and 1 at 2.39 Å) and 5 Y (1 at 2.89, 2 at 2.92 and 2 at 3.24 Å)"}, "lowest_mixture_of_other_formulas": [{"formula": "YRu2CP", "space_group": "Cmcm", "share_of_atoms": 0.714, "formation_energy_eV_per_atom": -0.784, "structure_is_from": "the Materials Project"}, {"formula": "YP", "space_group": "Fm-3m", "share_of_atoms": 0.286, "formation_energy_eV_per_atom": -1.872, "structure_is_from": "the Materials Project"}], "energy_above_that_mixture_meV_per_atom": 97}, "notes_on_the_results": {"notes": ["Through its 2 C and 5 P, Y shares faces with 3 Y, edges with 5 Y and 6 Ru, and corners with 6 Y and 7 Ru. Through its 1 C and 3 P, Ru shares edges with 6 Y and 2 Ru, and corners with 7 Y and 3 Ru (Ru–C/P–Ru 114 to 180°).", "The formation energy is relative to hcp Y (ferromagnetic in r²SCAN, unlike the real metal; the moments lower that metal by about 40 meV per Y atom), hcp Ru, graphite and black P (measured enthalpies usually start from red P or else from white P, which lies higher).", "No lower state came from starting with parallel or opposed spins."]}, "run_times": {"relaxation_and_ground_state": ["The learned potential PET-MAD, first guess at the structure, which DFT may not use (7 atoms): 12 s on 4 vCPUs (Intel Xeon).", "r²SCAN single point, 8 runs (7 atoms): from 8 s (72 k-points, spin-polarised) to 45 s (288 k-points, spin-polarised, light settings) on 4 vCPUs, summing to 2.3 min.", "r²SCAN single point, 5 runs: from 9 s (7 atoms, 864 k-points) to 14 s (14 atoms, 150 k-points, spin-polarised, light settings) on 16 vCPUs (AMD EPYC), summing to 54 s.", "r²SCAN relaxation (7 atoms, 360 k-points, 6 steps): 11 s on 16 vCPUs (AMD EPYC).", "r²SCAN single point with band energies (7 atoms, 360 k-points, bands at 514 k-points): 9 s on 16 vCPUs (AMD EPYC).", "Together these used 30 vCPU-minutes."]}}